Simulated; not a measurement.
{"formula": "RbInPaCl6", "space_group": "P-31c", "property": "refractive index and optical absorption", "method": {"name": "r²SCAN+rVV10 by independent particles, moved to HSE06's gap, without excitons, local fields, phonons or spin–orbit coupling", "program": "dft", "known_error": "We have no test on magnets, and in our tests on 54 other crystals with direct gaps over 1.2 eV, it missed the refractive index measured below the gap by 3% on average."}, "notes": ["Spin–orbit coupling, which is left out, splits a partly filled f shell, and may change the gap and this spectrum markedly.", "The onsets share the error of HSE06's gap. We have no test on such magnets, and in our tests on four magnetic dioxides of actinides HSE06 missed the measured gap by 0.3 eV on average.", "The remaining notes are on the crystal's structure and ground state.", "Few compounds of Pa have been made, so a missing competing phase is likelier than usual.", "A partly filled 5f shell has several states in r²SCAN, and a calculation can end in one that is up to 0.1 eV per atom above the lowest, with another gap and another ranking of the magnetic orders.", "r²SCAN puts the filled 5f levels of protactinium too high and the empty ones too low, so the real gap may be much wider than r²SCAN's, as it was by 1.5 to 2 eV in our tests of three dioxides.", "With spin–orbit coupling a gap in r²SCAN+rVV10 is usually too narrow, so it needn't be nearer the real one than the gap without.", "r²SCAN+rVV10 can choose the wrong magnetic order, or give one to a crystal that really has none."], "caution": "Some of these results are doubtful; see the notes after them.", "structure": {"cell": {"a": 7.936, "c": 11.269}, "sites": [["Rb", "2c", "1/3", "2/3", 0.25], ["In", "2b", 0, 0, 0], ["Pa", "2d", "2/3", "1/3", 0.25], ["Cl", "12i", 0.0595, 0.3865, 0.6184]], "relaxed_in": "r²SCAN+rVV10", "starting_structure": "a calculated one from the Alexandria database"}, "values": {"refractive_index_at_long_wavelengths": 1.71, "electronic_permittivity": 2.93, "refractive_index_at_589_nm": 1.74, "refractive_index_at_589_nm_by_polarisation": {"across c": 1.76, "along c": 1.72}, "birefringence_at_long_wavelengths": 0.036, "birefringence_at_589_nm": 0.038, "abbe_number": 33, "onset_of_direct_absorption_at_1_per_μm_eV": 4.59, "onset_above_band_gap_eV": 1.32, "onset_of_direct_absorption_at_10_per_μm_eV": 5.27, "direct_absorption_at_589_nm_per_μm": 0, "efficiency_of_an_ideal_solar_cell_0.5_μm_thick_by_direct_absorption_percent": 0.2}, "ground_state": {"method": "r²SCAN+rVV10", "program": "dft", "energy_above_hull_meV_per_atom": 41, "magnetic_order": "ferromagnetic", "kind_of_order_is_decided_in_this_method": false}, "notes_on_the_results": {"notes": ["Every transition is moved up by 1.99 eV, which makes the least direct gap 3.27 eV, as in HSE06. That is also its band gap.", "The transition across r²SCAN+rVV10's least direct gap, at M, is forbidden or nearly so: its Kane energy 2|p|²/m is under 0.01 eV. No transition at that point up to 3.0 eV higher has a mean Kane energy of 1 eV.", "Direct absorption that is under 1 per μm, but can still matter in a thick piece, begins at the least direct gap of 3.27 eV.", "The polarisations' onsets lie close together: their spread, from where one reaches 1 per μm to where all do, is 0.02 eV.", "Up to 10 eV, the mean ε₂, smoothed by 0.1 eV, has peaks of 1.1 at 5.4 eV, 1.2 at 5.7 eV, 3.4 at 6.9 eV and 4.3 at 8.6 eV.", "The shift exceeds the gap that it corrects, so the strength of the absorption near the edge is uncertain. Where that absorption is strong, the index is uncertain too, even at long wavelengths. In a magnet one shift for all transitions is crude, and those within an ion's own shell, which colour many such crystals, are missing. With Pa, spin–orbit coupling could lower the edge by anything from almost nothing to about 1.2 eV, and no value from this spectrum is corrected for that. If p, d or f levels of Pa form a band edge, spin–orbit coupling mixes them, which can brighten a weak or forbidden transition, though not one that parity forbids. r²SCAN+rVV10 misplaces the f levels of Pa, so the transitions from or to them are unreliable.", "The remaining notes are on the crystal's structure and ground state.", "The ground state's moments on protactinium are the spins alone, without the orbital moments that spin–orbit coupling brings. The real moments on protactinium, and their order, may be quite different, or they may vanish.", "The magnetic order is undecided, since the lowest states are too close to rank with confidence. The spins lie 7.3 Å or more apart and hardly couple, so they would be paramagnetic at all but the lowest temperatures."]}, "run_times": {"this_property": ["HSE06 single point with band energies (18 atoms, 18 k-points, bands at 3 k-points, spin-polarised): 7.4 min on 16 vCPUs (Intel Xeon).", "HSE06 single point with band energies (18 atoms, 18 k-points, bands at 3 k-points, spin-polarised): 4.3 min on 32 vCPUs (Intel Xeon).", "PBEsol+U single point, 2 runs (18 atoms, 2×2×2 k-mesh, spin-polarised): 26 to 30 s each on 4 vCPUs (Intel Xeon).", "PBEsol+U search for the lowest filling of the orbitals (18 atoms, 2×2×2 k-mesh, spin-polarised, light settings): 17 s on 4 vCPUs (Intel Xeon).", "r²SCAN+rVV10 single point with independent-particle optics, 2 runs (18 atoms, 81 k-points, spin-polarised): 79 s (1 k-point for the optics, 54 empty bands) and 19 min (129 empty bands, k·p interpolation between the k-points) on 16 vCPUs (Intel Xeon).", "Together these used 9.6 vCPU-hours."]}}